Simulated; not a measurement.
{"formula": "Sr2Pd3CuSn4", "space_group": "P-4m2", "property": "Bader charges", "method": {"name": "r²SCAN, with Bader's analysis of the density", "program": "our DFT code", "known_error": "In our tests on over 100 crystals, our DFT code's and VASP's mean charges of an element differed by 0.01 e in the median, and by about 0.3 e at most, in perchlorates, where our DFT code's match a calculation with all the electrons."}, "notes": ["Sites are numbered by element in the order of the structure's list, and are given only where an element's atoms differ by 0.05 e or more.", "A Bader charge is not an oxidation state: in a salt it's usually smaller, and in an alloy it also counts how the atoms share the space.", "Our own script averages the atoms' charges, and gives any maximum of the density on a bond between two like atoms of a non-metal or metalloid to those atoms.", "Electrons between the atoms, as in an electride, count as an atom's unless the density has a maximum there.", "The values leave out spin–orbit coupling."], "values": {"mean_charges_e": {"Sr": 1.42, "Pd": -0.93, "Cu": -0.32, "Sn": 0.07}, "charges_of_unlike_sites_e": {"Pd1": -0.83, "Pd2": -0.99, "Sn1": 0.18, "Sn2": 0.17, "Sn3": -0.03}, "mean_basin_volumes_Å3": {"Sr": 19.6, "Pd": 24.4, "Cu": 18.2, "Sn": 24.9}}, "structure": {"cell": {"a": 4.616, "c": 10.808}, "sites": [["Sr", "2g", 0, 0.5, 0.243], ["Pd", "1a", 0, 0, 0], ["Pd", "2g", 0, 0.5, 0.6321], ["Cu", "1b", 0.5, 0.5, 0], ["Sn", "1c", 0.5, 0.5, 0.5], ["Sn", "1d", 0, 0, 0.5], ["Sn", "2g", 0, 0.5, 0.8799]], "relaxed_in": "r²SCAN", "starting_structure": "a calculated one from the Alexandria database"}, "ground_state": {"method": "r²SCAN", "program": "our DFT code", "energy_above_hull_meV_per_atom": 16, "magnetic_order": "none"}, "run_times": {"this_property": ["Our DFT code, r²SCAN single point with Bader charges (10 atoms, 384 k-points): 45 s on 4 vCPUs (AMD EPYC)."]}}